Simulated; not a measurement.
{"formula": "YAlTiO5", "space_group": "Pbam", "property": "relaxed structure and formation energy", "method": {"name": "r²SCAN", "program": "dft", "known_error": "On oxides and halides in our tests, it missed measured formation enthalpies by 0.07 eV per atom and volumes by 1% on average. Its competing phases and elements may have used any of our builds. Put on one zero, their energies agreed within 0.13 meV per atom in nine of ten, but about one magnetic run in fifty ended in another state."}, "notes": ["A learned potential took the relaxation's first steps, and DFT finished it. No distortion of lower symmetry was looked for, except any that an order of spins or orbitals brings, so the crystal may be unstable against one.", "The hull is built from a list of measured and predicted phases of these elements, in the same method. Most of those were relaxed by a learned potential and then loosely by DFT, which in a few left the potential's cell as it was.", "In our tests the cohesive energies of 22 transition metals missed by 0.4 eV per atom on average, and a compound carries its elements' errors in proportion.", "A label such as O1 counts that element's sites, in the structure's order.", "Our list of phases has no other structure of this formula, so none was compared.", "In a wide-gap oxide of Ti, V, Nb, Ta, Mo or W, the gap in r²SCAN is typically 0 to 15% below the measured edge of absorption, by our tests."], "structure": {"cell": {"a": 7.351, "b": 8.407, "c": 5.659}, "sites": [["Y", "4g", 0.1411, 0.3296, 0], ["Al", "4e", 0, 0, 0.243], ["Ti", "4h", 0.1236, 0.6464, 0.5], ["O", "4f", 0, 0.5, 0.2775], ["O", "4g", 0.1599, 0.0583, 0], ["O", "4h", 0.1496, 0.0723, 0.5], ["O", "8i", 0.1084, 0.7945, 0.2511]], "relaxed_in": "r²SCAN", "before_relaxation": {"source": "a guess, made by putting other elements into another crystal's structure, and relaxing or resizing it with learned potentials", "space_group": "Pbam", "cell": {"a": 7.344, "b": 8.421, "c": 5.667}, "sites": [["Y", "4g", 0.1406, 0.3289, 0], ["Al", "4e", 0, 0, 0.2428], ["Ti", "4h", 0.1238, 0.6465, 0.5], ["O", "4f", 0, 0.5, 0.2774], ["O", "4g", 0.1602, 0.0581, 0], ["O", "4h", 0.1501, 0.0713, 0.5], ["O", "8i", 0.1075, 0.7939, 0.2509]]}}, "values": {"formation_energy_eV_per_atom": -3.56, "energy_above_hull_meV_per_atom": 0, "cohesive_energy_eV_per_atom": 6.89, "band_gap_eV": 3.93, "gap_is_direct": false, "least_direct_gap_eV": 3.99, "density_g_per_cm3": 4.63, "volume_Å3_per_atom": 10.93, "magnetic_order": "none", "dimensions_of_bonding": 3, "is_polar": false, "nearest_neighbours_Å": {"Ti–O": 1.78, "Al–O": 1.87, "Y–O": 2.28}, "neighbours": {"Y": "8 O at 2.28 to 2.54 Å", "Al": "6 O (2 at 1.87, 2 at 1.90 and 2 at 1.92 Å) [AlO₆ octahedron, angles 82 to 97°]", "Ti": "5 O (1 at 1.78, 2 at 1.88 and 2 at 1.98 Å) [TiO₅ square pyramid]", "O1": "2 Ti at 1.98 Å (101° apart) and 2 Y at 2.37 Å", "O2": "2 Al at 1.87 Å (94° apart) and 2 Y at 2.28 and 2.42 Å", "O3": "1 Ti at 1.78 Å and 2 Al at 1.92 Å", "O4": "1 Ti at 1.88 Å, 1 Al at 1.90 Å (Ti–O–Al 130°) and 2 Y at 2.34 and 2.54 Å"}, "shortest_distances_of_other_pairs_Å": {"Al–Al": 2.75, "Ti–Ti": 3.06, "Y–Al": 3.26, "Al–Ti": 3.36, "Y–Ti": 3.44, "Y–Y": 3.54}, "lowest_mixture_of_other_formulas": [{"formula": "Y2Ti2O7", "space_group": "P2_1", "share_of_atoms": 0.688, "formation_energy_eV_per_atom": -3.655, "structure_is_by_analogy": true}, {"formula": "Al2O3", "space_group": "R-3c", "share_of_atoms": 0.312, "formation_energy_eV_per_atom": -3.308, "structure_is_from": "the Materials Project"}], "energy_above_that_mixture_meV_per_atom": -14}, "notes_on_the_results": {"notes": ["Through its 8 O, Y shares edges with 3 Y, 4 Al and 2 Ti, and corners with 2 Y and 4 Ti. Through its 6 O, Al shares edges with 4 Y and 2 Al, and corners with 4 Ti. Through its 5 O, Ti shares edges with 2 Y and 1 Ti, and corners with 4 Y and 4 Al.", "The formation energy is relative to hcp Y (ferromagnetic in r²SCAN, unlike the real metal; the moments lower that metal by about 40 meV per Y atom), fcc Al, ω-Ti (lower in r²SCAN than its usual form) and O₂ molecules.", "The Y₂Ti₂O₇ in the mixture lies 9 meV per atom below a measured form, which is in space group Fd-3m (COD 4030878).", "The relaxed crystal is itself among the listed phases, one built by analogy with a form of YAlGeO₅.", "No moments survive from a start with parallel spins.", "The band gap is indirect, from the zone-boundary point k = (0, 0, 0.5) to Γ. The least direct gap lies at Γ. Here k is in the reciprocal axes of the conventional cell."]}, "run_times": {"relaxation_and_ground_state": ["The learned potential PET-MAD, first guess at the structure, which DFT may not use (32 atoms): 18 s on 4 vCPUs (AMD EPYC).", "r²SCAN single point (32 atoms, 24 k-points, spin-polarised): 22 s on 4 vCPUs (AMD EPYC).", "r²SCAN single point (32 atoms, 120 k-points): 11 s on 16 vCPUs (AMD EPYC).", "r²SCAN relaxation (32 atoms, 24 k-points, 5 steps): 12 s on 16 vCPUs (AMD EPYC).", "r²SCAN single point with band energies (32 atoms, 24 k-points, bands at 53 k-points): 10 s on 16 vCPUs (AMD EPYC).", "r²SCAN single point with band energies (32 atoms, 24 k-points, bands at 13 k-points): 24 s on 4 vCPUs (AMD EPYC).", "Together these used 13 vCPU-minutes."]}}